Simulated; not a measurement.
{"material": "amorphous Hf₅₈La₂₃Si₁₄Al₅ oxynitride with 50% N", "nominal_atomic_percent": {"Al": 2.01, "Hf": 23.31, "La": 9.24, "N": 29.9, "O": 29.9, "Si": 5.63}, "how_its_cells_were_made": "The learned potential PET-MAD-S 1.6 cooled 6 melts of about 98 atoms (starting temperature 4400 to 4500 K) at 97 to 99 K/ps, with its pressure corrected to DFT's, to 45% of their starting temperature, and then to 300 K in a few ps. VASP, in r²SCAN+rVV10 without spin, then relaxed each glass's atoms and volume at 0 K. Springs kept the hot anions from pairing. So fast a quench leaves more disorder than a real glass has, and the composition may really crystallise or unmix.", "cell": "Number 4 of 6. One cell's values scatter about the glass's.", "atoms_in_the_cell": {"Al": 2, "Hf": 22, "La": 9, "N": 29, "O": 29, "Si": 6}, "structure": {"method": "A learned potential's quench, last relaxed in r²SCAN+rVV10 by our DFT code.", "cubic_cell_side_angstrom": 11.005, "positions_angstrom": {"Al": [[6.34, 0.76, 7.67], [0.51, 9.41, 2.39]], "Hf": [[3.66, 8.88, 4.37], [0.37, 4.35, 0.57], [2.23, 3.81, 3.26], [8.22, 3.17, 2.54], [9.58, 9.24, 0.24], [5.32, 3.24, 5.29], [1.4, 6.74, 3.27], [6.3, 10.18, 10.48], [1.6, 8.73, 7.47], [8.72, 1.46, 10.47], [10.53, 2.7, 5.25], [5.61, 6.98, 9.87], [3.49, 10.1, 1.53], [9.01, 0.01, 2.71], [7.84, 1.38, 5.32], [4.79, 8.74, 7.62], [1.08, 1.12, 0.96], [4.29, 6.04, 6.02], [6.57, 8.9, 2.31], [2.95, 10.91, 9.32], [5.73, 2.23, 10.6], [8.53, 5.91, 0.74]], "La": [[5.15, 1.62, 2.58], [7.62, 4.27, 7.89], [0.04, 5.78, 6.36], [4.87, 5.5, 2.02], [1.91, 7.45, 10.73], [8.02, 6.04, 4.32], [0.37, 2.14, 8.67], [9.48, 10.05, 7.68], [3.5, 4.34, 9.07]], "N": [[4.22, 3.78, 3.44], [4.99, 6.53, 7.97], [10.64, 10.74, 1.45], [1.79, 5.5, 1.74], [10.93, 8.7, 6.3], [2.18, 8.76, 2.84], [7.38, 10.66, 6.55], [4.85, 9.81, 2.99], [3.27, 8.85, 8.97], [2.61, 0.68, 2.57], [4.65, 10.91, 7.69], [7.82, 10.3, 0.91], [4.24, 1.42, 5.03], [6.61, 2.31, 6.67], [4.65, 0.3, 0.04], [2.73, 1.74, 7.43], [9.22, 4.22, 5.4], [10.27, 5.91, 10.63], [7.4, 2.24, 0.94], [3.48, 4.25, 6.41], [1.72, 2.31, 4.74], [6.98, 0.79, 9.41], [7.43, 10.33, 3.86], [0.7, 3.55, 6.83], [2.69, 10.51, 5.42], [9.38, 1.76, 3.61], [6.78, 2.61, 3.93], [10.46, 7.01, 4.12], [0.8, 7.18, 8.6]], "O": [[8.37, 7.76, 1.36], [6.06, 5.21, 5.58], [10.56, 2.3, 0.08], [9.32, 6.03, 8.0], [0.08, 8.18, 1.2], [9.77, 10.85, 9.84], [9.66, 4.49, 1.79], [6.26, 7.25, 3.24], [7.26, 5.03, 2.24], [9.69, 1.32, 6.41], [5.62, 3.45, 9.08], [1.43, 5.13, 4.49], [8.42, 8.4, 5.37], [7.11, 5.78, 10.33], [10.28, 9.67, 3.76], [4.02, 6.14, 10.71], [5.49, 8.45, 0.55], [8.96, 2.8, 9.03], [1.39, 4.14, 9.88], [4.57, 3.3, 0.72], [2.04, 10.02, 0.12], [1.15, 10.5, 8.31], [1.13, 2.88, 1.9], [3.24, 7.96, 6.36], [6.32, 8.77, 9.0], [9.44, 8.24, 9.47], [5.67, 8.74, 5.6], [2.03, 1.47, 10.26], [3.51, 6.79, 4.12]], "Si": [[3.65, 0.62, 6.48], [7.13, 9.52, 5.34], [10.21, 6.77, 9.16], [2.24, 3.0, 6.34], [10.1, 8.45, 4.88], [2.67, 0.9, 4.3]]}}, "density": {"method": "The volume that VASP's r²SCAN+rVV10 gave after the learned potential's quench.", "known_error": "It was 4% from the measured density (root mean square) in 45 oxide glasses and dense films.", "g_per_cm3": 7.81}, "thermal_conductivity": {"method": "Calculated by the harmonic theory of Allen and Feldman, in r²SCAN+rVV10 without spin, by our plane-wave PAW DFT code. That relaxed the cell's atoms again at its volume, to 0.003 eV/Å, and found its force constants by perturbation theory, at 500 eV and Γ. They were interpolated to 4×4×4 wavevectors, with the long-ranged forces of the Born charges. A mode's diffusivity sums its couplings to the others by the heat flux, and we gave that sum's delta function a Gaussian's standard deviation of 1.2 meV, which is four spacings of the lower half of the modes. The modes have Bose–Einstein statistics, and the structure is frozen at every temperature. Anharmonicity, the long free paths of sound waves, any electrons' heat and a film's interfaces are left out.", "known_error": "It usually reads low, and it failed its check on films. For about 55 bulk oxide glasses at room temperature, it gave a median 0.8 of the measured value, and 0.65 to 1.1 for eight in ten. About a quarter of those were measured as diffusivities, which we multiplied by our own heat capacities. For 19 oxide and nitride films the median was 0.8 too, but that range was 0.5 to 1.6, and it predicted the changes between one laboratory's films no better than assuming none. In–Zn and In–Ga–Zn oxides read 0.45 to 0.75, and no oxide of Hf or Zr could be checked. Other temperatures are nearly unchecked, and the cold values can be much lower still, as Si₃N₄'s was at 100 K.", "at_300_k_w_per_m_k": 0.674, "along_x_y_and_z_at_300_k_w_per_m_k": [0.663, 0.66, 0.699], "by_temperature_w_per_m_k": {"100 K": 0.346, "150 K": 0.464, "200 K": 0.556, "250 K": 0.624, "300 K": 0.674, "400 K": 0.738, "500 K": 0.774, "600 K": 0.796}}, "dielectric_response": {"method": "Perturbation theory in r²SCAN+rVV10 by our DFT code, on a shifted 2×2×2 mesh, with the ions' part from the harmonic modes at Γ. One soft mode can dominate that part in a cell.", "known_error": "These weren't themselves checked against measurements. In 356 oxide cells both constants were a median 2% above those of a method in VASP, whose static constant erred by about 25% against measured oxides. That one was 1.6 to 1.8 times too high for five of nine films with much La or Zr, and only 0.4 to 0.6 of the four highest measured constants, those of Nb₂O₅, SrTa₂O₆, LaLuO₃ and a bismuth borate.", "electronic_dielectric_constant": 5.28, "static_dielectric_constant": 21.8, "mean_born_charges_e": {"Al": 2.83, "Hf": 4.6, "La": 4.23, "N": -3.08, "O": -2.6, "Si": 3.35}}, "run_times": ["r²SCAN+rVV10 relaxation, perturbation theory with a field and Allen–Feldman sums in our DFT code (97 atoms): 741 s on 16 vCPUs (AMD EPYC)."]}